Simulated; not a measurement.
{"formula": "C17H13CuN3O6", "space_group": "C2", "property": "Bader charges", "method": {"name": "r²SCAN+rVV10, with Bader's analysis of the density", "program": "our DFT code", "known_error": "In our tests on over 100 crystals, our DFT code's and VASP's mean charges of an element differed by 0.01 e in the median, and by about 0.3 e at most, in perchlorates, where our DFT code's match a calculation with all the electrons."}, "notes": ["Sites are numbered by element in the order of the structure's list, and are given only where an element's atoms differ by 0.05 e or more.", "A Bader charge is not an oxidation state: in a salt it's usually smaller, and in an alloy it also counts how the atoms share the space.", "Our own script averages the atoms' charges, and gives any maximum of the density on a bond between two like atoms of a non-metal or metalloid to those atoms.", "The remaining notes are on the crystal's structure and ground state.", "r²SCAN binds monovalent Cu in oxides too weakly against divalent Cu and the metal, by about 0.1 eV for each Cu atom in our test against measurement. So it makes Cu₂O unstable against CuO and Cu, though the real one is stable.", "Without a U, the gap in r²SCAN+rVV10 of a compound with moments on an open d shell can be several times too narrow.", "r²SCAN+rVV10 can choose the wrong magnetic order, or give one to a crystal that really has none."], "caution": "The crystal's structure or ground state is in some doubt; see the notes after the results.", "structure": {"cell": {"a": 9.994, "b": 11.02, "c": 13.991, "beta": 102.05}, "sites": [["N", "2a", 0, 0, 0], ["N", "2a", 0, 0.361, 0], ["N", "2b", 0, 0.2621, 0.5], ["N", "2b", 0, 0.6239, 0.5], ["N", "4c", 0.0776, 0.0389, 0.8192], ["H", "4c", 0.0451, 0.3694, 0.8626], ["H", "4c", 0.0509, 0.5938, 0.8576], ["H", "4c", 0.1222, 0.3933, 0.3227], ["H", "4c", 0.0217, 0.5008, 0.3215], ["H", "4c", 0.1238, 0.7514, 0.7567], ["H", "4c", 0.1223, 0.7766, 0.3269], ["H", "4c", 0.134, 0.2521, 0.6334], ["H", "4c", 0.1511, 0.0286, 0.6343], ["H", "4c", 0.2008, 0.9925, 0.0737], ["H", "4c", 0.2107, 0.6331, 0.5387], ["H", "4c", 0.2085, 0.7652, 0.0796], ["H", "4c", 0.2191, 0.8574, 0.5449], ["H", "4c", 0.2471, 0.927, 0.8483], ["Cu", "2a", 0, 0.1798, 0], ["Cu", "2b", 0, 0.4438, 0.5], ["C", "2a", 0, 0.6134, 0], ["C", "2a", 0, 0.7479, 0], ["C", "2b", 0, 0.0089, 0.5], ["C", "2b", 0, 0.8758, 0.5], ["C", "4c", 0.0254, 0.4229, 0.9233], ["C", "4c", 0.027, 0.5486, 0.9207], ["C", "4c", 0.07, 0.8358, 0.7609], ["C", "4c", 0.0565, 0.0537, 0.2235], ["C", "4c", 0.0661, 0.8503, 0.2856], ["C", "4c", 0.0761, 0.1993, 0.574], ["C", "4c", 0.0825, 0.0741, 0.5752], ["C", "4c", 0.1127, 0.9381, 0.0415], ["C", "4c", 0.1178, 0.686, 0.5229], ["C", "4c", 0.1165, 0.8125, 0.044], ["C", "4c", 0.1219, 0.8112, 0.5261], ["C", "4c", 0.1407, 0.931, 0.8117], ["C", "4c", 0.1173, 0.1755, 0.208], ["C", "4c", 0.1296, 0.961, 0.2781], ["C", "4c", 0.2214, 0.4806, 0.6771], ["O", "4c", 0.1105, 0.4691, 0.356], ["O", "4c", 0.1433, 0.1274, 0.8701], ["O", "4c", 0.1386, 0.1984, 0.1231], ["O", "4c", 0.1494, 0.5339, 0.7265], ["O", "4c", 0.1452, 0.2429, 0.2799], ["O", "4c", 0.1831, 0.4379, 0.5912]], "relaxed_in": "r²SCAN+rVV10", "starting_structure": "a measured one from the Crystallography Open Database"}, "values": {"mean_charges_e": {"N": -1.12, "H": 0.19, "Cu": 1.21, "C": 0.38, "O": -1.15}, "charges_of_unlike_sites_e": {"N1": -1.33, "N2": -1.31, "N3": -1.32, "N4": -1.32, "N5": -0.71, "H1": 0.11, "H2": 0.12, "H3": 0.62, "H4": 0.62, "H5": 0.14, "H6": 0.09, "H7": 0.1, "H8": 0.11, "H9": 0.11, "H10": 0.11, "H11": 0.13, "H12": 0.13, "H13": 0.14, "C1": 0.0, "C2": -0.02, "C3": -0.01, "C4": -0.02, "C5": 0.52, "C6": 0.0, "C7": 0.02, "C8": 0.43, "C9": -0.01, "C10": 0.53, "C11": -0.01, "C12": 0.51, "C13": 0.52, "C14": -0.01, "C15": 0.0, "C16": 0.4, "C17": 1.82, "C18": 0.01, "C19": 1.76, "O1": -1.26, "O2": -0.65, "O3": -1.23, "O4": -1.26, "O5": -1.25, "O6": -1.23}, "mean_basin_volumes_Å3": {"N": 11.1, "H": 5.1, "Cu": 10.3, "C": 9.4, "O": 16.6}}, "ground_state": {"method": "r²SCAN+rVV10", "program": "our DFT code", "energy_above_hull_meV_per_atom": 274, "magnetic_order": "ferromagnetic", "kind_of_order_is_decided_in_this_method": false}, "notes_on_the_results": {"notes": ["The basins leave out 2% of the cell, where the density is under 0.001 electrons per bohr³.", "The remaining notes are on the crystal's structure and ground state.", "Its volume ends 6% smaller than in the measured structure from which it began. The calculation leaves out thermal and zero-point expansion.", "The magnetic order is undecided, since the lowest states are too close to rank with confidence. The spins lie 7.4 Å or more apart and hardly couple, so they would be paramagnetic at all but the lowest temperatures."]}, "run_times": {"this_property": ["Our DFT code, r²SCAN+rVV10 single point with Bader charges (80 atoms, 60 k-points, spin-polarised): 2.6 min on 16 vCPUs (AMD EPYC)."]}}